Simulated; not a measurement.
{"formula": "BaRu(BO3)2", "space_group": "R-3", "property": "altermagnetism and spin splitting", "method": {"name": "r²SCAN", "program": "dft", "known_error": "Its classing of a given order agreed with a second analysis for all 137 antiferromagnets in our tests, so it is as sure as the calculated order and structure."}, "notes": ["These values belong to the calculated collinear order, which may well not be the real one, and another order would have others.", "The remaining notes are on the crystal's structure and ground state.", "r²SCAN can choose the wrong magnetic order, or give one to a crystal that really has none."], "caution": "The crystal's structure or ground state is in some doubt; see the notes after the results.", "structure": {"cell": {"a": 5.014, "c": 17.075}, "sites": [["Ba", "3a", 0, 0, 0], ["Ru", "3b", 0, 0, 0.5], ["B", "6c", 0, 0, 0.2288], ["O", "18f", 0.0296, 0.4406, 0.9009]], "relaxed_in": "r²SCAN", "starting_structure": "a calculated one from the Alexandria database"}, "values": {"is_altermagnet": false, "largest_spin_moment_within_a_sphere_μB": 1.16}, "ground_state": {"method": "r²SCAN", "program": "dft", "energy_above_hull_meV_per_atom": 71, "magnetic_order": "antiferromagnetic", "kind_of_order_is_decided_in_this_method": false}, "notes_on_the_results": {"notes": ["In the calculated order, spins are parallel out to 5.01 Å, and opposed in all of the Ru–Ru pairs at 6.39 Å and in all at 8.12 Å. The real crystal's pattern can be another.", "It isn't an altermagnet, since a translation takes one spin's atoms to the other's, which makes the two spins' bands the same at every k-point. None of the orders that were searched is one.", "The remaining notes are on the crystal's structure and ground state.", "The magnetic order is undecided, since the lowest states are too close to rank with confidence.", "The gap depends on the order: in r²SCAN and on the same k-points, another state, with a net moment of 2.0 μB per formula unit, has a gap that is 0.07 eV narrower.", "Without a U, the gap in r²SCAN of a compound with moments on an open d shell can be several times too narrow.", "The ground state leaves out spin–orbit coupling, which is strong on Ru, and can change or remove the moments, and with them the order and any gap."]}}